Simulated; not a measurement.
{"formula": "Y5Al", "space_group": "Cmmm", "property": "electric field gradients and quadrupole couplings", "method": {"name": "r²SCAN", "program": "dft", "known_error": "In our tests on 74 crystals, none a known magnet or with a U, 83 quadrupole couplings lay typically 10% from the measured ones, but small ones can be far off, and in four salts with nearly degenerate d orbitals Fe's Mössbauer splittings were mostly 1.6 to 3 times too large."}, "notes": ["The gradients are for atoms at rest. Vzz is the tensor's principal value of largest size. A coupling is the size of eQVzz/h, for the isotope's tabulated quadrupole moment Q (Stone, IAEA, INDC(NDS)-0833, 2021). A site's number counts its element's sites in the structure's order.", "The gradients are those of the magnetic state, whose order, uneven filling of the orbitals or slight distortion can give a site a gradient or an asymmetry that the structure's symmetry forbids. Where it makes a site's atoms differ, the largest is given. An NQR line leaves out the hyperfine field of that order, which would split it."], "caution": "Some of these results are doubtful; see the notes after them.", "structure": {"cell": {"a": 4.843, "b": 15.09, "c": 4.847}, "sites": [["Y", "2a", 0, 0, 0], ["Y", "4i", 0, 0.3356, 0], ["Y", "4j", 0, 0.1552, 0.5], ["Al", "2c", 0.5, 0, 0.5]], "relaxed_in": "r²SCAN", "starting_structure": "a calculated one from the Alexandria database"}, "values": {"sites": {"Y1": {"Vzz_1e21_V_per_m2": 4.03, "asymmetry": 0.46}, "Y2": {"Vzz_1e21_V_per_m2": 2.42, "asymmetry": 0.81}, "Y3": {"Vzz_1e21_V_per_m2": 4.77, "asymmetry": 0.74}, "Al": {"Vzz_1e21_V_per_m2": -0.58, "asymmetry": 0.35, "Vzz_axis": "along a", "isotope": "27Al", "quadrupole_coupling_size_MHz": 2.04, "highest_NQR_line_MHz": 0.599}}}, "ground_state": {"method": "r²SCAN", "program": "dft", "energy_above_hull_meV_per_atom": 92, "magnetic_order": "antiferromagnetic"}, "notes_on_the_results": {"notes": ["By Löwdin's projections, Al's p orbital along the axis of Vzz holds 0.91 electrons, and the two across it 0.87 each on average. These counts move charge from anions to cations, so they compare only between sites with like neighbours, and to about 0.03 electron. In our tests an imbalance of under 0.2 electron followed the gradient poorly.", "At Y1, Y2 and Y3, a coarser mesh of k-points may change the gradient by up to a quarter, or by 0.04 × 10²¹ V/m² where it is small.", "Where the asymmetry is near 1, Vzz's sign and axis say little.", "The remaining notes are on the crystal's structure and ground state.", "Another structure of this formula, one from Alexandria in space group P4/mmm, lies 43 meV per atom below the crystal.", "DFT often gives a metal weak moments that the real one lacks, so this one's may not be real."]}, "run_times": {"this_property": ["r²SCAN single point with electric field gradients, 2 runs (12 atoms, spin-polarised): 43 s (270 k-points) and 61 s (540 k-points) on 16 vCPUs (Intel Xeon).", "r²SCAN single point (12 atoms, 240 k-points, spin-polarised): 43 s on 16 vCPUs (Intel Xeon).", "Together these used 39 vCPU-minutes."]}}